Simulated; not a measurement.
{"formula": "CaBi", "space_group": "P4/mmm", "property": "optical response and colour of a metal", "method": {"name": "r²SCAN+rVV10", "program": "dft", "known_error": "In our tests on 21 metals, its reflectance near 633 nm missed the measured one by 4 percentage points in the median, but by 19 to 28 in copper, TiN and AuAl₂, and in an earlier test by 38 in VN."}, "notes": ["The spectrum is that of independent particles, without local fields or spin–orbit coupling. The free electrons' damping isn't calculated, but taken as 0.1 eV. The transitions between bands are smeared by 0.1 eV, and their lifetimes, which would smooth peaks and dips, are left out.", "A reflectance is a flat surface's at normal incidence, and the colour is that of its mirror reflection in daylight. They and ε are means over polarisations. The film is free-standing and has that mean ε, and the sunlight is AM1.5G. The sphere is far smaller than the wavelength, and a value for a range is a mean over photon energy. The dip is the lowest clear local minimum from 390 to 750 nm, and its place is only rough.", "The lowest plasmon is taken as the first energy at which ε₁ rises through zero with an ε₂ under 2, or under 5 if that zero is sharp. The strongest peak of energy loss can lie far higher. Over 8 eV ε₁ often grazes zero, so the plasmon can be many eV wide, and another zero could have counted. Its energy hasn't been tested against measurement."], "caution": "The crystal's structure or ground state is in some doubt; see the notes after the results.", "values": {"unscreened_plasma_energy_of_free_electrons_eV": 6.49, "least_unscreened_plasma_energy_over_polarisations_eV": 2.37, "polarisation_of_plasmon_and_onset": "across c", "lowest_plasmon_eV": 11.48, "interband_onset_eV": null, "reflectance_percent": {"450 nm": 27, "550 nm": 64, "633 nm": 74, "650 nm": 74}, "permittivity_at_633_nm": {"ε1": -0.85, "ε2": 5.0}, "dip_in_reflectance": {"wavelength_nm": 440, "reflectance_percent": 26}, "interband_ε2": {"0.5 eV": 3.6, "0.75 eV": 1.1, "1 eV": 0.69, "1.25 eV": 0.61, "1.5 eV": 1.1, "2 eV": 4.5, "3 eV": 6.9, "5 eV": 7.1}, "plasmonic_quality_−ε1/ε2_at_633_nm": 0.17, "colour_CIELAB": {"L*": 83, "a*": 1, "b*": 37, "C*": 37}, "sunlight_absorbed_by_an_opaque_piece_percent": 35, "daylight_through_a_10_nm_film_percent": 58, "width_of_hyperbolic_range_eV": 1.66, "absorption_of_a_small_sphere_in_water_um2_per_um3": {"400 to 700 nm": 33, "700 to 1350 nm": 1.1}, "mean_interband_ε2_from_800_to_2500_nm": 1.1}, "structure": {"cell": {"a": 3.736, "c": 4.322}, "sites": [["Ca", "1a", 0, 0, 0], ["Bi", "1d", 0.5, 0.5, 0.5]], "relaxed_in": "r²SCAN+rVV10", "starting_structure": "a calculated one from the Alexandria database"}, "ground_state": {"method": "r²SCAN+rVV10", "program": "dft", "energy_above_hull_meV_per_atom": 74, "magnetic_order": "none"}, "notes_on_the_results": {"notes": ["The free electrons' plasma energy is 6.49 eV (7.8 across c and 2.4 along c). The plasmon is given for light polarised across c, where the crystal conducts best. That polarisation's ε₁ first rises through zero at 2.63 eV, but with an ε₂ of 2.7 that is too damped to count as a plasmon. With such a loss a zero counts only if its width is under a fifth of its energy, and this one's width is 0.63 eV. The lowest zero that is sharp, or has little loss, is the plasmon at 11.48 eV. By axis, the lowest plasmons are: none under 8 eV (a zero at 2.63 eV is too damped) across c and 0.64 eV along c.", "Up to 8 eV, the mean ε₂ of the transitions between bands has a local peak of 12 at 4.0 eV. For light polarised across c, the ε₂ of the transitions between bands is already over 1 at 0.3 eV, the lowest energy that is looked at, so no onset is given. But it falls under 1 higher up. Counting only energies below 5 eV, it stays there longest from 0.95 eV, and that stretch ends at 2.24 eV. A clear window, in which it stays under 1 just above the plasmon, is looked for only where the plasmon lies under 5 eV.", "At 633 nm, by axis, ε is −8.9 + 1.7i across c and 15 + 12i along c. Depending on the polarisation, it reflects 89% across c and 42% along c, a contrast of 48 points by the unrounded values.", "Between 0.5 and 5 eV, a small sphere of it in water absorbs with its most prominent peak at 2.29 eV, where its cross-section for each volume is 103 μm² per μm³ and ε is −3.5 + 1.6i for the polarisation that absorbs most. The sphere's plasmon needs ε₁ near −3.5 and a small ε₂.", "From 0.69 eV to 2.35 eV the crystal is hyperbolic: ε₁ is negative for one polarisation and positive for another, and in both larger in size than ε₂. The loss matters least at 1.31 eV, where ε is −30 + 3.4i across c and 13 + 0.65i along c. Its lower end is set by the positive ε₁, and just beyond it ε is 1.5 + 1.8i along c. Its upper end is set by the positive ε₁, and just beyond it ε is 14 + 14i along c.", "The remaining notes are on the crystal's structure and ground state.", "The crystal's relaxation began in space group Pmmm with 2 atoms in the primitive cell, and ended within 0.03 Å of the higher symmetry of space group P4/mmm.", "Another structure of this formula, one built by analogy with a form of CaAs, in space group P6_3/mmc, lies 73 meV per atom below the crystal."]}, "run_times": {"this_property": ["r²SCAN+rVV10 single point with independent-particle optics (2 atoms, 896 k-points, 448-point k-mesh for the optics, 36 bands, k·p interpolation between the k-points): 22 s on 4 vCPUs (Intel Xeon)."]}}